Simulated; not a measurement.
{"formula": "La2Mn3FeSi4", "space_group": "P-4m2", "property": "magnetic moments under pressure", "method": {"name": "r²SCAN, from cells of slightly less and more volume with the shape and atoms relaxed, at 0 K", "program": "dft", "known_error": "In our tests of r²SCAN on three strongly magnetic metals, the net moment's fall with pressure was within 12% of the measured one in two of them, but three times too small in YFe₂, and in 29 crystals whose d ln m/d ln V was 1 or more, another meta-GGA found no magnetic order in half, and typically differed by a factor of two in the rest."}, "notes": ["The remaining notes are on the crystal's structure and ground state.", "r²SCAN puts the magnetic metals Cr, Fe and Co too low in energy beside many of their compounds, so one that has been made can seem unstable, most of all where that element is among its competing phases.", "r²SCAN can give a metal moments that are too large, or that the real one lacks, and can choose the wrong order."], "structure": {"cell": {"a": 4.162, "c": 10.356}, "sites": [["La", "2g", 0, 0.5, 0.2578], ["Mn", "1a", 0, 0, 0], ["Mn", "1b", 0.5, 0.5, 0], ["Mn", "1c", 0.5, 0.5, 0.5], ["Fe", "1d", 0, 0, 0.5], ["Si", "2g", 0, 0.5, 0.6191], ["Si", "2g", 0, 0.5, 0.8638]], "relaxed_in": "r²SCAN", "starting_structure": "a calculated one from the Materials Project"}, "values": {"log_moment_slope_with_log_volume": 1.15, "hydrostatic_bulk_modulus_GPa": 90.3}, "ground_state": {"method": "r²SCAN", "program": "dft", "energy_above_hull_meV_per_atom": 12, "magnetic_order": "ferrimagnetic"}, "notes_on_the_results": {"notes": ["With 2% less and more volume (steps of 0.02 in ln V), and the shape and atoms relaxed, in the same magnetic order, the pressure changes by +1.89 and −1.72 GPa, which is a bulk modulus of 90.3 GPa. Each 1% of volume changes a by 0.35% and c by 0.31%.", "The integral of the spin density's size, which is 1.40 μB per atom, changes by −2.24% when squeezed and by +2.35% when stretched, so d ln m/d ln V is 1.15. The net moment changes by +0.058 and −0.081 μB per formula unit."]}, "run_times": {"this_property": ["r²SCAN relaxation in a fixed cell, 5 runs (10 atoms, 486 k-points, spin-polarised): from 27 s (2 steps) to 38 s (4 steps) on 16 vCPUs (AMD EPYC), summing to 2.7 min."]}}